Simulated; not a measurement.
{"formula": "Ca2RhTaO6", "space_group": "P2_1/c", "property": "orbital make-up of the electronic states", "method": {"name": "r²SCAN, with Löwdin's projections of the states", "program": "our DFT code", "known_error": "In our tests on 61 crystals, our DFT code and VASP agreed within 0.05 eV on a centre and 1 point on a share nine times in ten, but another choice of orbitals often changes a share by 10 to 60% of itself, and typically moves a centre by 0.1 eV, or by 0.3 for an early metal's d and 0.7 for a metal's p."}, "notes": ["Our DFT code projects the states on free atoms' orbitals, made orthogonal by Löwdin's method, and our own script averages over energy, so counts and shares are approximate.", "A shell's centre is the mean energy of the middle 80% of its filled states, over all its element's atoms, and its marks are the means around their 10% and 90% points. Its count includes its share of the bonds, so a formally empty shell has one too.", "What a shell has below the lowest energy that is counted, as in the 2s bands of N, O and F, is left out, so its count can be short.", "Energies are from the valence-band top, and states are counted down to −12 eV. A shell may have gaps between its marks, so its centre is a mean and needn't be a level. Weight in a distant band can pull a mark far out, and the centre too.", "The shares of the highest filled and the lowest empty state are means over any states that are degenerate with them. Those within 0.3 eV can differ, since a flatter band nearby can outweigh that state.", "The rest of the states lies in shells that aren't named, such as most elements' outer s, or in no orbital, as between the atoms. Most metals' empty p shells aren't projected on, so their neighbours' counts and shares take in part of that weight.", "The empty d shell of Ca is projected on for the shares, and not for the counts.", "The d shell of Ca is wide enough to take in part of the neighbours' states, so its weight in the filled states can be too high.", "These states are calculated without spin–orbit coupling, which would split Ta 5d.", "The remaining notes are on the crystal's structure and ground state.", "In our tests on compounds of Rh, Ir, Pd, Pt or Au with oxygen or a halogen, the gap in r²SCAN was typically 30 to 50% narrower than HSE06's, which may itself be too wide."], "values": {"filled_shells": {"Rh 4d": {"electrons_per_atom": 7.3, "centre_eV": -2.38, "lower_mark_eV": -6.0, "upper_mark_eV": -0.2}, "Ta 5d": {"electrons_per_atom": 2.4, "centre_eV": -5.07, "lower_mark_eV": -6.4, "upper_mark_eV": -2.5}, "O 2p": {"electrons_per_atom": 5.1, "centre_eV": -3.74, "lower_mark_eV": -6.0, "upper_mark_eV": -1.7}}, "shares_within_0.3_eV_of_the_valence_band_top_percent": {"Rh 4d": 60, "O 2p": 36, "Ca 3d": 1, "Ta 5d": 1, "the rest": 2}, "shares_within_0.3_eV_of_the_conduction_band_bottom_percent": {"Rh 4d": 52, "Ta 5d": 21, "O 2p": 16, "Ca 3d": 1, "the rest": 10}, "shares_of_the_highest_filled_state_percent": {"Rh 4d": 56, "O 2p": 41, "Ta 5d": 2, "Ca 3d": 1, "the rest": 1}, "shares_of_the_lowest_empty_state_percent": {"Rh 4d": 54, "Ta 5d": 22, "O 2p": 12, "Ca 3d": 1, "the rest": 11}}, "structure": {"cell": {"a": 5.423, "b": 5.577, "c": 9.406, "beta": 124.59}, "sites": [["Ca", "4e", 0.2341, 0.0529, 0.7475], ["Rh", "2a", 0, 0, 0], ["Ta", "2d", 0.5, 0, 0.5], ["O", "4e", 0.1602, 0.1994, 0.4549], ["O", "4e", 0.2525, 0.7098, 0.45], ["O", "4e", 0.3466, 0.0283, 0.2535]], "relaxed_in": "r²SCAN", "starting_structure": "a calculated one from the Alexandria database"}, "ground_state": {"method": "r²SCAN", "program": "our DFT code", "energy_above_hull_meV_per_atom": 2, "magnetic_order": "none"}, "run_times": {"this_property": ["Our DFT code, r²SCAN single point with density of states, 2 runs (20 atoms, 100 k-points, 700-point k-mesh for the density of states): 30 to 38 s each on 16 vCPUs (AMD EPYC).", "Of these, the runs added for the analysis of the shells (methods run: r²SCAN) used 8.0 vCPU-minutes.", "Of these, the runs added for the analysis of the band edges (methods run: r²SCAN) used 10 vCPU-minutes.", "A calculation may also rest on runs that weren't added for it."]}}